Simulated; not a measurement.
{"material": "amorphous Al₀.₉B₀.₁O₁.₅ on Si", "family": "amorphous insulators on silicon, germanium and other cubic channels", "design": {"channel": "Si", "host": "Al", "guest": "B", "share": 0.1, "nitrogen": 0}, "what": "one periodic stack of amorphous Al₀.₉B₀.₁O₁.₅ and Si(001), with two interfaces", "formula": "Al49B5O97Si88", "method": "A stack is periodic, with two abrupt interfaces on Si(001), and has no native oxide, interlayer, hydrogen or fixed charge. The insulator has just enough extra anions to take the electrons of the faces' cut bonds. The insulator was melted and quenched between the faces by the learned potential PET-MAD, with every mass set to 25 u, under restraints that keep the channel whole, its back bonds free of anions, the anions apart and the film unpolarised. Then r²SCAN relaxed it for up to about eight steps at one k-point, with the channel's inner planes held, and lined up the two sides by the potentials at their atoms. The insulator's edges are medians over 6 cells of the glass alone, which PET-MAD quenched and r²SCAN relaxed. They are from PBE0 with 1/ε∞ of exact exchange, in one snapshot of PET-MAD's zero-point and 300 K vibrations. The channel's edges are HSE06's at r²SCAN's lattice, with the valence edge raised as spin–orbit coupling raises r²SCAN's. The code is our DFT code, but for the channel's lattice and spin–orbit shift and the glass's ε∞, which are VASP's.", "check_against_measurements": {"summary": "This method failed its check, against internal photoemission from one group on 12 channels and photoemission from seven groups on silicon. Between channels, a change in the insulator's conduction edge over the channel's valence edge was 0.68 eV off (root mean square), where 0.5 was allowed and predicting no change gives 0.70. A change of insulator was 0.69 eV off for electrons, against 0.64, and 0.87 for holes, against 0.92. Without silica, both were about twice as far off as predicting no change. Against internal photoemission, the conduction edges of insulators other than silica lay 0.5 eV too low on silicon, on average, and 0.5 eV too high on germanium. Barriers for holes were 0.7 eV too high on average, and Al₂O₃'s and HfO₂'s on silicon 0.9 to 2.3 eV too high. Nine of the alloy channels weren't compared, SiGe among them. The channel's gap, which the barrier for electrons subtracts, is unchecked, as are the density, the permittivity and the bonds.", "properties": {}}, "caveats": ["The potential feels no long-range field, and it sets where the ions near the interface end up, and so the interface's dipole. Melting eight pairs again in r²SCAN moved their mean barriers by up to 0.7 eV, and the standard errors leave that out.", "A stack has a gap if r²SCAN gives it over 0.3 eV at its one k-point. The others are averaged in, and the mean is unsound if they are the majority.", "By our own rule, a cell is partly crystallised if its cations' strongest Bragg peak is over half a perfect crystal's. Glassy ones have 0.15 to 0.4 of it, and some lie between.", "The hybrid's gaps of these glasses can miss those of real films by about 2 eV either way. Silica's is 9.9 eV against a measured 8.9 (Afanas'ev and Stesmans, 2000)."], "why_null": "On silicon, melts by this potential put the conduction edges of Al₂O₃, AlN and ZrO₂ 0.9 to 1.7 eV below those from internal photoemission, so such melts' barriers are left null where the cations are mostly Al or mostly Zr.", "against_photoemission": "This very pair wasn't compared. In the check's Al₂O₃ on Si, the insulator's conduction edge over the channel's valence edge is 1.37 eV below the median of 4 series of measurements (whose values span 0.6 eV), and the barrier for holes is 1.87 eV above the median of 6 series of measurements (whose values span 1.0 eV). This design may miss by another amount.", "this_stack": {"electron_barrier_ev": null, "hole_barrier_ev": null, "r2scan_gap_at_one_k_point_ev": 1.218}, "mean_of_all_stacks": {"electron_barrier_ev": null, "hole_barrier_ev": null, "percent_with_a_gap": 100.0}, "partly_crystallised": false, "strongest_bragg_peak_of_the_cations": 0.241, "mean_atom_of_the_channel_faces": {"bonds_to_insulator_anions": 2.0, "bonds_to_insulator_cations": 0.0, "bonds_along_the_face": 0.0, "share_with_under_four_bonds": 0.0}, "largest_force_left_ev_angstrom": 0.065, "quench_ps": 14.1, "structure_from_learned_potential": {"lattice_angstrom": [[10.88, 0.0, 0.0], [0.0, 10.88, 0.0], [0.0, 0.0, 31.125]], "sites_fractional": [["Si", 0.0235, 0.0255, 0.4408], ["Si", 0.2332, 0.2334, 0.4392], ["Si", 0.0086, 0.5179, 0.4296], ["Si", 0.2282, 0.718, 0.4385], ["Si", 0.5081, 0.0275, 0.4402], ["Si", 0.7198, 0.2313, 0.4407], ["Si", 0.5272, 0.5183, 0.4296], ["Si", 0.7352, 0.7246, 0.4395], ["Si", 0.1254, 0.3718, 0.3932], ["Si", 0.374, 0.1299, 0.3935], ["Si", 0.1278, 0.8763, 0.3976], ["Si", 0.3759, 0.6266, 0.3923], ["Si", 0.6289, 0.369, 0.3907], ["Si", 0.872, 0.1252, 0.3981], ["Si", 0.6217, 0.8762, 0.3995], ["Si", 0.8696, 0.6304, 0.3897], ["Si", 0.9959, 0.2473, 0.3509], ["Si", 0.2506, 0.9988, 0.3511], ["Si", 0.0025, 0.7562, 0.3502], ["Si", 0.2509, 0.498, 0.3496], ["Si", 0.4977, 0.2503, 0.3486], ["Si", 0.7494, 0.9976, 0.3528], ["Si", 0.5013, 0.7554, 0.3509], ["Si", 0.7506, 0.4984, 0.3481], ["Si", 0.125, 0.125, 0.3059], ["Si", 0.375, 0.375, 0.3059], ["Si", 0.125, 0.625, 0.3059], ["Si", 0.375, 0.875, 0.3059], ["Si", 0.625, 0.125, 0.3059], ["Si", 0.875, 0.375, 0.3059], ["Si", 0.625, 0.625, 0.3059], ["Si", 0.875, 0.875, 0.3059], ["Si", 0.0, 0.0, 0.2622], ["Si", 0.25, 0.25, 0.2622], ["Si", 0.0, 0.5, 0.2622], ["Si", 0.25, 0.75, 0.2622], ["Si", 0.5, 0.0, 0.2622], ["Si", 0.75, 0.25, 0.2622], ["Si", 0.5, 0.5, 0.2622], ["Si", 0.75, 0.75, 0.2622], ["Si", 0.125, 0.375, 0.2185], ["Si", 0.375, 0.125, 0.2185], ["Si", 0.125, 0.875, 0.2185], ["Si", 0.375, 0.625, 0.2185], ["Si", 0.625, 0.375, 0.2185], ["Si", 0.875, 0.125, 0.2185], ["Si", 0.625, 0.875, 0.2185], ["Si", 0.875, 0.625, 0.2185], ["Si", 0.0, 0.25, 0.1748], ["Si", 0.25, 0.0, 0.1748], ["Si", 0.0, 0.75, 0.1748], ["Si", 0.25, 0.5, 0.1748], ["Si", 0.5, 0.25, 0.1748], ["Si", 0.75, 0.0, 0.1748], ["Si", 0.5, 0.75, 0.1748], ["Si", 0.75, 0.5, 0.1748], ["Si", 0.125, 0.125, 0.1311], ["Si", 0.375, 0.375, 0.1311], ["Si", 0.125, 0.625, 0.1311], ["Si", 0.375, 0.875, 0.1311], ["Si", 0.625, 0.125, 0.1311], ["Si", 0.875, 0.375, 0.1311], ["Si", 0.625, 0.625, 0.1311], ["Si", 0.875, 0.875, 0.1311], ["Si", 0.0028, 0.0023, 0.0884], ["Si", 0.2477, 0.2522, 0.0842], ["Si", 0.003, 0.5015, 0.0863], ["Si", 0.2512, 0.7473, 0.0883], ["Si", 0.4968, 0.0078, 0.0861], ["Si", 0.7491, 0.2481, 0.0867], ["Si", 0.5075, 0.4951, 0.0872], ["Si", 0.7488, 0.7503, 0.0866], ["Si", 0.1338, 0.3907, 0.0392], ["Si", 0.3685, 0.1244, 0.0381], ["Si", 0.1292, 0.8774, 0.0461], ["Si", 0.3866, 0.6281, 0.0469], ["Si", 0.624, 0.3657, 0.0399], ["Si", 0.8832, 0.13, 0.0446], ["Si", 0.633, 0.89, 0.0447], ["Si", 0.8741, 0.6221, 0.0425], ["Si", 0.991, 0.2709, 0.0012], ["Si", 0.2701, 0.9646, 0.9962], ["Si", 0.9833, 0.776, 0.0052], ["Si", 0.2919, 0.5011, 0.9961], ["Si", 0.4735, 0.2676, 0.9937], ["Si", 0.783, 0.9877, 0.9998], ["Si", 0.4934, 0.7746, 0.0063], ["Si", 0.7766, 0.4681, 0.9998], ["O", 0.4211, 0.5489, 0.6363], ["O", 0.7559, 0.0309, 0.7764], ["O", 0.4342, 0.0607, 0.8754], ["O", 0.1295, 0.1293, 0.4507], ["Al", 0.0572, 0.998, 0.5383], ["Al", 0.9538, 0.3126, 0.8539], ["Al", 0.5225, 0.5413, 0.5191], ["O", 0.846, 0.8027, 0.7307], ["O", 0.7042, 0.5209, 0.63], ["O", 0.5308, 0.3361, 0.8606], ["B", 0.8032, 0.5473, 0.6574], ["Al", 0.0074, 0.0004, 0.8467], ["O", 0.0768, 0.1446, 0.5674], ["Al", 0.7605, 0.8124, 0.8658], ["O", 0.9757, 0.0799, 0.6875], ["O", 0.0184, 0.6548, 0.5318], ["O", 0.2169, 0.9769, 0.9471], ["O", 0.6631, 0.498, 0.8277], ["Al", 0.186, 0.6574, 0.5297], ["B", 0.0707, 0.6816, 0.9242], ["O", 0.4946, 0.9093, 0.6499], ["O", 0.3357, 0.7107, 0.7534], ["Al", 0.197, 0.3801, 0.8608], ["B", 0.7133, 0.1621, 0.5908], ["Al", 0.1753, 0.6801, 0.6332], ["O", 0.6339, 0.0692, 0.5979], ["O", 0.0571, 0.1941, 0.963], ["Al", 0.2909, 0.0968, 0.8491], ["O", 0.4191, 0.5554, 0.7967], ["O", 0.8271, 0.9031, 0.6463], ["O", 0.7581, 0.3018, 0.4839], ["O", 0.6337, 0.6137, 0.4492], ["O", 0.2852, 0.2771, 0.4857], ["O", 0.565, 0.7168, 0.9659], ["O", 0.803, 0.7622, 0.4842], ["Al", 0.2508, 0.8123, 0.7165], ["O", 0.2285, 0.1357, 0.6439], ["O", 0.471, 0.4633, 0.4743], ["O", 0.7382, 0.5727, 0.745], ["O", 0.1664, 0.7223, 0.8976], ["O", 0.7301, 0.5209, 0.9511], ["O", 0.7414, 0.2793, 0.7378], ["Al", 0.8477, 0.5386, 0.9086], ["Al", 0.9046, 0.8149, 0.6108], ["Al", 0.4849, 0.9023, 0.868], ["O", 0.5733, 0.36, 0.6836], ["O", 0.374, 0.8068, 0.8944], ["Al", 0.6139, 0.2224, 0.7063], ["O", 0.9851, 0.9431, 0.7927], ["Al", 0.829, 0.8899, 0.7787], ["Al", 0.7065, 0.7167, 0.7125], ["O", 0.3718, 0.0851, 0.5727], ["O", 0.0939, 0.8553, 0.7195], ["Al", 0.0625, 0.2996, 0.7629], ["O", 0.4291, 0.9879, 0.4818], ["O", 0.3081, 0.4932, 0.8674], ["O", 0.2665, 0.7309, 0.4891], ["Al", 0.7449, 0.0358, 0.8988], ["Al", 0.5228, 0.1965, 0.8924], ["Al", 0.555, 0.501, 0.662], ["O", 0.3615, 0.9242, 0.7333], ["Al", 0.4602, 0.8229, 0.7645], ["Al", 0.0444, 0.0168, 0.7394], ["O", 0.459, 0.8792, 0.5624], ["O", 0.499, 0.5921, 0.8918], ["O", 0.1666, 0.5175, 0.6405], ["O", 0.6731, 0.5072, 0.5417], ["Al", 0.0578, 0.4399, 0.6748], ["O", 0.2007, 0.935, 0.5369], ["O", 0.641, 0.9074, 0.8856], ["Al", 0.5619, 0.979, 0.6974], ["Al", 0.9679, 0.2502, 0.5921], ["O", 0.0413, 0.6025, 0.713], ["O", 0.8355, 0.1538, 0.6102], ["O", 0.9796, 0.162, 0.7647], ["O", 0.4816, 0.8581, 0.8158], ["O", 0.061, 0.7438, 0.962], ["Al", 0.6894, 0.618, 0.5836], ["O", 0.9939, 0.1507, 0.8705], ["O", 0.1958, 0.5633, 0.7831], ["O", 0.6892, 0.2646, 0.5693], ["O", 0.0324, 0.3005, 0.6402], ["O", 0.0317, 0.7523, 0.6407], ["O", 0.2457, 0.6575, 0.5827], ["O", 0.4033, 0.4854, 0.5518], ["Al", 0.2282, 0.8747, 0.9038], ["Al", 0.4836, 0.4923, 0.8448], ["Al", 0.1147, 0.184, 0.6781], ["O", 0.5574, 0.7146, 0.5975], ["Al", 0.4598, 0.7292, 0.6483], ["O", 0.0946, 0.3405, 0.8167], ["O", 0.9814, 0.9831, 0.4886], ["Al", 0.7594, 0.3642, 0.5342], ["O", 0.5709, 0.6551, 0.6839], ["B", 0.5115, 0.7653, 0.5588], ["O", 0.8153, 0.7124, 0.5766], ["O", 0.0664, 0.3644, 0.8948], ["Al", 0.0091, 0.4874, 0.5233], ["O", 0.2942, 0.7537, 0.6647], ["O", 0.9558, 0.8873, 0.5627], ["O", 0.1714, 0.9765, 0.8614], ["O", 0.753, 0.6723, 0.8935], ["O", 0.9201, 0.3789, 0.5559], ["Al", 0.3301, 0.6309, 0.9017], ["O", 0.821, 0.6664, 0.6689], ["O", 0.6808, 0.1718, 0.8787], ["O", 0.4868, 0.1196, 0.7198], ["O", 0.8687, 0.4527, 0.6756], ["O", 0.114, 0.6197, 0.4425], ["Al", 0.3508, 0.9702, 0.5293], ["O", 0.617, 0.1261, 0.4535], ["Al", 0.1008, 0.2113, 0.9108], ["O", 0.7509, 0.0449, 0.9536], ["O", 0.2807, 0.58, 0.9526], ["O", 0.9289, 0.6043, 0.8079], ["O", 0.1263, 0.328, 0.7114], ["Al", 0.9737, 0.7469, 0.6974], ["O", 0.3187, 0.1275, 0.7968], ["Al", 0.7011, 0.3409, 0.8516], ["O", 0.2439, 0.2249, 0.8805], ["O", 0.1832, 0.097, 0.7258], ["O", 0.8841, 0.3704, 0.984], ["Al", 0.3031, 0.4922, 0.6008], ["O", 0.9914, 0.5956, 0.9123], ["O", 0.2624, 0.3323, 0.5799], ["Al", 0.2389, 0.1731, 0.5912], ["O", 0.3836, 0.8666, 0.9901], ["O", 0.5955, 0.8437, 0.7303], ["Al", 0.0374, 0.5606, 0.7701], ["Al", 0.8193, 0.1749, 0.7747], ["O", 0.6883, 0.0858, 0.6845], ["O", 0.3794, 0.3826, 0.9852], ["O", 0.511, 0.2166, 0.9471], ["Al", 0.8099, 0.4281, 0.7306], ["O", 0.5246, 0.7021, 0.523], ["O", 0.8687, 0.9379, 0.8729], ["Al", 0.898, 0.766, 0.528], ["Al", 0.2968, 0.3848, 0.5253], ["Al", 0.7694, 0.6043, 0.8023], ["O", 0.1712, 0.4898, 0.5228], ["B", 0.3143, 0.6016, 0.7793], ["Al", 0.6209, 0.6286, 0.9261], ["O", 0.8775, 0.8731, 0.9899], ["O", 0.9457, 0.4691, 0.4737], ["O", 0.7537, 0.7729, 0.8113], ["O", 0.8309, 0.3999, 0.882], ["Al", 0.4914, 0.001, 0.6009], ["Al", 0.3362, 0.0845, 0.7445], ["O", 0.8222, 0.2745, 0.8188], ["O", 0.9519, 0.4185, 0.7562], ["Al", 0.8353, 0.0551, 0.6591]]}, "structure_after_r2scan": {"lattice_angstrom": [[10.88, 0.0, 0.0], [0.0, 10.88, 0.0], [0.0, 0.0, 31.125]], "sites_fractional": [["Si", 0.0191, 0.0266, 0.4398], ["Si", 0.2333, 0.2292, 0.4381], ["Si", 0.0075, 0.513, 0.4286], ["Si", 0.2229, 0.7159, 0.4387], ["Si", 0.5084, 0.0241, 0.4395], ["Si", 0.7164, 0.2307, 0.4395], ["Si", 0.5217, 0.5167, 0.4289], ["Si", 0.7322, 0.7194, 0.4387], ["Si", 0.1274, 0.3702, 0.3929], ["Si", 0.3736, 0.1259, 0.3932], ["Si", 0.124, 0.8752, 0.3982], ["Si", 0.3724, 0.6279, 0.3924], ["Si", 0.6254, 0.3685, 0.3905], ["Si", 0.87, 0.1272, 0.3976], ["Si", 0.6221, 0.874, 0.3996], ["Si", 0.8681, 0.6265, 0.3896], ["Si", 0.9963, 0.2474, 0.3505], ["Si", 0.2483, 0.9967, 0.3508], ["Si", 0.001, 0.754, 0.3501], ["Si", 0.2504, 0.498, 0.3493], ["Si", 0.4961, 0.2483, 0.3482], ["Si", 0.7487, 0.9973, 0.3525], ["Si", 0.501, 0.7546, 0.3507], ["Si", 0.7484, 0.4965, 0.3477], ["Si", 0.125, 0.125, 0.3059], ["Si", 0.375, 0.375, 0.3059], ["Si", 0.125, 0.625, 0.3059], ["Si", 0.375, 0.875, 0.3059], ["Si", 0.625, 0.125, 0.3059], ["Si", 0.875, 0.375, 0.3059], ["Si", 0.625, 0.625, 0.3059], ["Si", 0.875, 0.875, 0.3059], ["Si", 0.0, 0.0, 0.2622], ["Si", 0.25, 0.25, 0.2622], ["Si", 0.0, 0.5, 0.2622], ["Si", 0.25, 0.75, 0.2622], ["Si", 0.5, 0.0, 0.2622], ["Si", 0.75, 0.25, 0.2622], ["Si", 0.5, 0.5, 0.2622], ["Si", 0.75, 0.75, 0.2622], ["Si", 0.125, 0.375, 0.2185], ["Si", 0.375, 0.125, 0.2185], ["Si", 0.125, 0.875, 0.2185], ["Si", 0.375, 0.625, 0.2185], ["Si", 0.625, 0.375, 0.2185], ["Si", 0.875, 0.125, 0.2185], ["Si", 0.625, 0.875, 0.2185], ["Si", 0.875, 0.625, 0.2185], ["Si", 0.0, 0.25, 0.1748], ["Si", 0.25, 0.0, 0.1748], ["Si", 0.0, 0.75, 0.1748], ["Si", 0.25, 0.5, 0.1748], ["Si", 0.5, 0.25, 0.1748], ["Si", 0.75, 0.0, 0.1748], ["Si", 0.5, 0.75, 0.1748], ["Si", 0.75, 0.5, 0.1748], ["Si", 0.125, 0.125, 0.1311], ["Si", 0.375, 0.375, 0.1311], ["Si", 0.125, 0.625, 0.1311], ["Si", 0.375, 0.875, 0.1311], ["Si", 0.625, 0.125, 0.1311], ["Si", 0.875, 0.375, 0.1311], ["Si", 0.625, 0.625, 0.1311], ["Si", 0.875, 0.875, 0.1311], ["Si", 0.0028, 0.0019, 0.0885], ["Si", 0.2479, 0.2514, 0.0846], ["Si", 0.0028, 0.5007, 0.0865], ["Si", 0.2515, 0.7467, 0.0885], ["Si", 0.4977, 0.0057, 0.086], ["Si", 0.7493, 0.2467, 0.0869], ["Si", 0.5065, 0.495, 0.0873], ["Si", 0.7488, 0.7494, 0.0869], ["Si", 0.1329, 0.3887, 0.0396], ["Si", 0.3667, 0.1217, 0.0383], ["Si", 0.1278, 0.8754, 0.0464], ["Si", 0.3848, 0.6267, 0.0466], ["Si", 0.6214, 0.3625, 0.0404], ["Si", 0.8818, 0.1274, 0.0444], ["Si", 0.6326, 0.8865, 0.0442], ["Si", 0.872, 0.62, 0.0426], ["Si", 0.9893, 0.2699, 0.0021], ["Si", 0.2681, 0.9617, 0.9966], ["Si", 0.9825, 0.7725, 0.0059], ["Si", 0.2895, 0.4969, 0.9973], ["Si", 0.4713, 0.2643, 0.9945], ["Si", 0.7837, 0.983, 0.0], ["Si", 0.4915, 0.7723, 0.006], ["Si", 0.7738, 0.4643, 0.0011], ["O", 0.4126, 0.5405, 0.6361], ["O", 0.7485, 0.0208, 0.7765], ["O", 0.4273, 0.0527, 0.8755], ["O", 0.1271, 0.1281, 0.45], ["Al", 0.0498, 0.9952, 0.5369], ["Al", 0.9451, 0.3053, 0.854], ["Al", 0.5172, 0.5372, 0.5182], ["O", 0.8369, 0.7934, 0.7309], ["O", 0.6933, 0.5145, 0.6299], ["O", 0.5224, 0.3266, 0.8602], ["B", 0.7922, 0.5387, 0.6577], ["Al", 0.0003, 0.9919, 0.8472], ["O", 0.0675, 0.1393, 0.5684], ["Al", 0.7535, 0.8034, 0.8666], ["O", 0.9679, 0.0729, 0.6873], ["O", 0.0118, 0.6422, 0.5319], ["O", 0.2127, 0.9719, 0.9473], ["O", 0.6544, 0.4886, 0.8277], ["Al", 0.1795, 0.6459, 0.5286], ["B", 0.0656, 0.6744, 0.9255], ["O", 0.4864, 0.9016, 0.6508], ["O", 0.3261, 0.7004, 0.7536], ["Al", 0.1888, 0.3725, 0.8604], ["B", 0.7036, 0.1574, 0.5918], ["Al", 0.1674, 0.6702, 0.6328], ["O", 0.6237, 0.0652, 0.5997], ["O", 0.053, 0.1925, 0.9633], ["Al", 0.2833, 0.088, 0.8498], ["O", 0.4103, 0.5441, 0.7963], ["O", 0.8243, 0.8962, 0.6456], ["O", 0.751, 0.2992, 0.4838], ["O", 0.6287, 0.6107, 0.4495], ["O", 0.2864, 0.2684, 0.4853], ["O", 0.5587, 0.7144, 0.9645], ["O", 0.7999, 0.7541, 0.484], ["Al", 0.2411, 0.8019, 0.7166], ["O", 0.2209, 0.1329, 0.6439], ["O", 0.464, 0.4611, 0.4735], ["O", 0.728, 0.5644, 0.746], ["O", 0.1589, 0.7143, 0.8977], ["O", 0.7235, 0.5149, 0.9522], ["O", 0.73, 0.27, 0.7389], ["Al", 0.8409, 0.5296, 0.9102], ["Al", 0.9005, 0.8088, 0.6096], ["Al", 0.478, 0.894, 0.8685], ["O", 0.5637, 0.3503, 0.6838], ["O", 0.3666, 0.7982, 0.8943], ["Al", 0.6046, 0.2131, 0.7067], ["O", 0.9781, 0.9347, 0.7926], ["Al", 0.8218, 0.8802, 0.7791], ["Al", 0.6969, 0.7064, 0.7133], ["O", 0.3655, 0.0802, 0.5736], ["O", 0.0842, 0.8456, 0.7192], ["Al", 0.0534, 0.29, 0.7628], ["O", 0.4324, 0.985, 0.4822], ["O", 0.3003, 0.4852, 0.8671], ["O", 0.2615, 0.7254, 0.4898], ["Al", 0.738, 0.0281, 0.8993], ["Al", 0.5156, 0.1888, 0.893], ["Al", 0.545, 0.4913, 0.662], ["O", 0.3503, 0.914, 0.7343], ["Al", 0.4504, 0.8127, 0.765], ["Al", 0.0353, 0.0085, 0.7391], ["O", 0.4509, 0.8744, 0.5629], ["O", 0.492, 0.5829, 0.8919], ["O", 0.1597, 0.5082, 0.6406], ["O", 0.6659, 0.5009, 0.5423], ["Al", 0.0516, 0.4328, 0.6755], ["O", 0.1961, 0.9408, 0.5345], ["O", 0.6344, 0.8999, 0.8854], ["Al", 0.5556, 0.9699, 0.698], ["Al", 0.9589, 0.2449, 0.5927], ["O", 0.0316, 0.5912, 0.7121], ["O", 0.8261, 0.149, 0.611], ["O", 0.9696, 0.1532, 0.7646], ["O", 0.4736, 0.8489, 0.8161], ["O", 0.0635, 0.7357, 0.9636], ["Al", 0.6808, 0.6131, 0.5834], ["O", 0.9867, 0.143, 0.8703], ["O", 0.1875, 0.5503, 0.7816], ["O", 0.6809, 0.2582, 0.5692], ["O", 0.0223, 0.2948, 0.6411], ["O", 0.0233, 0.7415, 0.6403], ["O", 0.2364, 0.6475, 0.5823], ["O", 0.3982, 0.4803, 0.5514], ["Al", 0.2213, 0.8665, 0.905], ["Al", 0.4751, 0.4834, 0.8452], ["Al", 0.1063, 0.1774, 0.6782], ["O", 0.5495, 0.7102, 0.5986], ["Al", 0.4511, 0.7192, 0.6489], ["O", 0.0861, 0.3325, 0.8161], ["O", 0.9723, 0.9887, 0.4877], ["Al", 0.7511, 0.3583, 0.5341], ["O", 0.5612, 0.6449, 0.6846], ["B", 0.5046, 0.7613, 0.5596], ["O", 0.8089, 0.7056, 0.5767], ["O", 0.0581, 0.3578, 0.894], ["Al", 0.0042, 0.4757, 0.5221], ["O", 0.2864, 0.7431, 0.6649], ["O", 0.9545, 0.8773, 0.5613], ["O", 0.164, 0.9678, 0.8617], ["O", 0.7449, 0.6618, 0.893], ["O", 0.9126, 0.3713, 0.556], ["Al", 0.3236, 0.6226, 0.9022], ["O", 0.8111, 0.6575, 0.6695], ["O", 0.6731, 0.1635, 0.8786], ["O", 0.4784, 0.1089, 0.7202], ["O", 0.8546, 0.4435, 0.6763], ["O", 0.1087, 0.6175, 0.4437], ["Al", 0.3479, 0.9695, 0.5282], ["O", 0.6152, 0.1245, 0.4526], ["Al", 0.0929, 0.2051, 0.9109], ["O", 0.7469, 0.0388, 0.9537], ["O", 0.2744, 0.5719, 0.9527], ["O", 0.9207, 0.5932, 0.8073], ["O", 0.1193, 0.32, 0.7118], ["Al", 0.963, 0.7369, 0.6968], ["O", 0.3105, 0.1175, 0.7972], ["Al", 0.6928, 0.3322, 0.8521], ["O", 0.2352, 0.2174, 0.88], ["O", 0.1742, 0.0889, 0.7261], ["O", 0.8821, 0.3688, 0.9839], ["Al", 0.2965, 0.4839, 0.5999], ["O", 0.9822, 0.5917, 0.9141], ["O", 0.2588, 0.3253, 0.5794], ["Al", 0.2313, 0.1668, 0.5909], ["O", 0.3819, 0.8645, 0.9893], ["O", 0.5862, 0.8341, 0.7307], ["Al", 0.0284, 0.5495, 0.7695], ["Al", 0.8098, 0.1657, 0.7753], ["O", 0.6812, 0.0767, 0.6854], ["O", 0.3789, 0.3803, 0.9853], ["O", 0.5056, 0.2118, 0.9474], ["Al", 0.7983, 0.4189, 0.7313], ["O", 0.5227, 0.6976, 0.5243], ["O", 0.8615, 0.9295, 0.8727], ["Al", 0.8932, 0.7546, 0.5278], ["Al", 0.2952, 0.3774, 0.5243], ["Al", 0.761, 0.5951, 0.8034], ["O", 0.1667, 0.4791, 0.5222], ["B", 0.3057, 0.59, 0.7788], ["Al", 0.6136, 0.6199, 0.9266], ["O", 0.8793, 0.8701, 0.9882], ["O", 0.9448, 0.458, 0.4722], ["O", 0.7477, 0.7639, 0.8119], ["O", 0.8228, 0.3925, 0.8822], ["Al", 0.4819, 0.9949, 0.602], ["Al", 0.3273, 0.0747, 0.7448], ["O", 0.8139, 0.2664, 0.819], ["O", 0.9425, 0.4083, 0.7553], ["Al", 0.8274, 0.0477, 0.6591]]}, "definitions": "The barrier for holes is the channel's valence edge less the insulator's, and that for electrons is the insulator's conduction edge less the channel's. By our own rule, the glass's valence edge passes over one filled level for every 20 anions, which in oxides usually puts it 0.2 to 0.7 eV under the highest, and with nitrogen can put it further. Its conduction edge passes over up to as many empty levels that are spread over fewer than ten atoms.", "run_times": ["r²SCAN and HSE06 on the channel's crystal in our DFT code (8 atoms): 26 s on 16 vCPUs (Intel Xeon).", "melt, quench and vibrations of the glass with PET-MAD, 6 runs (125 atoms): 1,231 to 2,042 s each on 4 vCPUs (AMD EPYC, Intel Xeon).", "r²SCAN relaxation of the glass in our DFT code, 6 runs (125 atoms): 107 to 1,003 s each on 16 vCPUs (AMD EPYC, Intel Xeon).", "levels of the glass in our DFT code, once with HSE06 and twice with dielectric-dependent PBE0, 6 runs (125 atoms): 132 to 288 s each on 16 vCPUs (AMD EPYC, Intel Xeon).", "melt and quench of the insulator on the channel with PET-MAD, 10 runs (239 atoms): 519 to 1,408 s each on 16 vCPUs (AMD EPYC, Intel Xeon).", "r²SCAN relaxation of the stack in our DFT code, 10 runs (239 atoms): 69 to 215 s each on 16 vCPUs (AMD EPYC, Intel Xeon)."]}